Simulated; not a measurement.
{"film": "amorphous In–Ga oxide (In:Ga = 2:1)", "defect": "one added H", "method": "Plane-wave PAW DFT in VASP 6.6.1, with the potentials In_d, Ga_d_GW, Zn, O and H, at 450 eV, in a periodic amorphous cell of about 72 metal atoms, made self-consistent at the one k-point (¼, ¼, ¼). Each run begins with a rough one in PBEsol, which in a charged cell gives a BRMIX warning, as it starts from neutral atoms. Every run is a single point at a structure that r²SCAN relaxed in our DFT code, in a cell that a learned potential had quenched. A defect's structure is a minimum from a search about one site. It needn't be the lowest there, nor its charge the stable one. The cell has one defect for about 100 O, and a uniform background cancels any charge. Its O are matched to the perfect film's by the least movement, which also names any vacant site, and a distance from the defect is from the nearest of that site and its H. r²SCAN and LAK are meta-GGAs, and HSE06 is a screened hybrid. A shift is a core electron's binding energy, as XPS sees it, less its element's mean in the perfect cell. An initial-state shift has no hole, and is that of the depth of r²SCAN's 1s level, for the metals too. A shift with the hole comes from the cost in total energy of taking an electron from one atom's O 1s, In 3d, Ga 2p or Zn 2p shell and out of the cell, while the valence electrons relax, without spin, and the atoms and the other core electrons are held. That cost less the 1s level's depth is set against its mean over eight O, or two atoms of that metal, drawn at random from the perfect cell, and the difference is added to the initial-state shift. A defect's cell is aligned with the perfect one on the levels of the half of the atoms that lie furthest from the defect. The atoms described are any hydroxyl's O, the nearest metal to any H on metal and, where electrons are trapped, the nearby metal or pair of metals whose spheres gain most s electrons in r²SCAN. Beside an H, those must also match the metals that hold the electrons in our DFT code. If that leaves no O or no metal, the most changed one is added, which is that within 4 Å whose 1s level the defect moves most, up or down. In, Ga and Zn count as bonded to O within 2.65, 2.35 and 2.5 Å, and to H within 2.45, 2.2 and 2.25, and H to O within 1.3.", "film's_making": "The film is modelled by 8 cubic, periodic and stoichiometric cells of 180 atoms, with no surface and no hydrogen of their own. A learned potential cooled each from a melt, at 10 K/ps from 1,900 to 700 K, at no pressure. r²SCAN relaxed the cells to zero pressure, though a cube keeps a shear stress of about 1 GPa, and aged them: it put a vacancy (neutral, and +2) or a proton at each O, or a hydride beside each metal atom, relaxed, undid that and relaxed again, and kept any form that was over 0.04 eV lower with no O–O or metal–metal bond. A wider search can still find lower ones. A sputtered or ALD film isn't made so, and its structure may differ.", "known_errors": "An initial-state shift can have the wrong sign beside a defect: in our first 450 or so defects, r²SCAN's hole added 0.4 to 1.0 eV at a hydroxyl, and took 0.3 to 1.0 eV from a metal with trapped electrons, 0.2 ± 0.1 from a hydride's metal and 0.1 ± 0.2 from an O beside a vacancy. Beside a charged defect that was alone, with no free carriers, the shifts would be roughly 0.2 eV higher for each positive charge and lower for each negative one, which can be 100% of them, and that isn't added. The few drawn atoms leave the zero of the shifts with a hole unsure by about 0.04 eV, or 8% of a shift of 0.5 eV. In five defects' cells, a cutoff of 600 eV or four k-points moved r²SCAN's shifts by at most 0.01 eV, or 2% of their mean size. Between gases, such shifts were within about 5% of those of PySCF with all electrons, though each metal had only two or three gases. No larger cell was tried, and no second code has repeated a film.", "lab_check": "Against hydroxyls' measured O 1s shifts in eight crystalline hydroxides and oxyhydroxides, r²SCAN's were 14% (0.16 eV) off on average, mostly too small, which passes our bar of 25%. LAK's and HSE06's were 12% off. In amorphous InGaZnO₄, ZnGa₂O₄ and ZnAl₂O₄, seven separations of O 1s from a metal's line, less the same in that metal's own oxide, were 92% (0.23 eV) off in r²SCAN, which misses that bar, though the sources themselves scatter by 0.1 to 0.3 eV. The shifts of metal–metal bonds in GaSe and InSe had the right sign and were 33% too small, but are too few for a test. No shift at a vacancy or a hydride was checked.", "series": "XPS shifts: added H atoms in amorphous In–Ga oxide (In:Ga = 2:1)", "cell": {"name": "cell 7, site 137", "atoms_with_no_defect": "In48 Ga24 O108", "side_Å": 13.21, "film's_density_g/cm³": 6.44}, "charge": "−1", "hydrogen_is": "H on metal", "atoms_within_4_Å_of_the_defect_or_described_below,_by_their_numbers_in_this_cell,_xyz_in_Å": "H 180: 0.00 0.00 0.00; In 11: 0.36 -1.18 1.24; O 77: 0.47 -0.10 -2.44; O 140: 2.23 0.46 1.14; O 152: -1.89 -0.50 1.66; O 170: -2.25 0.69 -1.05; Ga 66: -0.92 1.05 -2.25; O 136: -0.70 -2.48 -0.74; In 41: -2.47 -1.29 -0.40; In 12: -1.09 1.15 2.60; O 137: 1.81 -2.62 0.69; O 81: 0.65 -0.33 3.25; O 177: -1.90 2.53 1.23; In 20: 0.04 -2.13 -2.66; O 126: 3.29 -0.27 -1.45; Ga 59: -3.03 2.07 -0.12; O 151: -0.50 2.88 -2.25; In 27: 3.48 -1.17 0.52; O 95: 1.88 3.19 0.36; In 19: 3.33 1.74 -0.25; O 78: 0.60 2.37 2.91; Ga 67: 2.12 1.20 2.93; O 111: -0.55 -2.72 2.80", "about_this_form": ["This form came from a search for H on metal, which usually isn't the lowest at this charge: in r²SCAN a hydroxyl beside a metal–metal bond is often lower.", "The film doesn't go back once this defect is undone, so its changes include a lasting rearrangement."], "atoms": [{"line": "O 1s of atom 152", "is": "the most changed O within 4 Å", "neighbours_(and_how_many_O_each_metal_has)": "Ga at 1.88 Å (5 O), In at 2.06 Å (5 O), In at 2.29 Å (6 O), In at 2.39 Å (6 O)", "from_the_defect_Å": 2.56, "in_the_perfect_film": "Ga at 1.96 Å (5 O), In at 2.09 Å (5 O), In at 2.13 Å (5 O), In at 2.41 Å (6 O)", "moved_from_there_Å": 0.43, "initial-state_shift_in_r²SCAN_eV": -0.06, "of_which_the_change_from_the_perfect_film_eV": -0.54, "shift_with_the_hole_eV": {"r²SCAN": -0.04, "LAK": -0.04, "HSE06": -0.05}}, {"line": "In 3d of atom 11", "is": "the nearest metal to an H on metal", "neighbours": "O at 2.11, 2.20, 2.38, 2.39, 2.48 and 2.60 Å; H at 1.75 Å; nearest metal In at 3.06 Å", "from_the_defect_Å": 1.75, "in_the_perfect_film": "O at 2.09, 2.12, 2.13, 2.18 and 2.21 Å; nearest metal Ga at 3.02 Å", "moved_from_there_Å": 0.61, "initial-state_shift_in_r²SCAN_eV": 0.29, "of_which_the_change_from_the_perfect_film_eV": 0.13, "shift_with_the_hole_eV": {"r²SCAN": 0.06, "LAK": 0.09, "HSE06": 0.02}}], "other_atoms_within_4_Å": {"columns": "the atom (and its neighbours), its distance from the defect in Å, its initial-state shift in r²SCAN, and the change in that from the perfect film, in eV", "rows": ["O 77 (In2Ga) 2.49 0.27 -0.06", "O 140 (In3Ga, was In2Ga) 2.55 -0.65 -0.16", "O 170 (InGa2) 2.58 0.49 -0.01", "Ga 66 (4 O) 2.65 0.00 -0.06", "O 136 (In3Ga, was In2Ga) 2.68 0.48 0.13", "In 41 (6 O) 2.82 -0.17 0.03", "In 12 (5 O) 3.04 0.05 0.00", "O 137 (In4) 3.26 0.36 0.27", "O 81 (In2Ga2, was In2Ga) 3.33 -0.07 0.21", "O 177 (In2Ga) 3.40 0.10 0.07", "In 20 (4 O) 3.41 0.32 0.15", "O 126 (In3Ga) 3.61 -0.05 -0.10", "Ga 59 (4 O) 3.67 0.41 0.09", "O 151 (In3Ga) 3.69 0.39 -0.10", "In 27 (6 O) 3.71 -0.28 0.07", "O 95 (In2Ga) 3.72 -0.38 -0.37", "In 19 (6 O) 3.77 0.13 -0.23", "O 78 (In2Ga) 3.80 -0.37 0.19", "Ga 67 (6 O, was 5 O) 3.81 -0.21 -0.11", "O 111 (In2Ga2) 3.94 0.05 0.06"]}, "initial-state_shifts_in_r²SCAN_of_the_cell's_108_O": {"mean_change_from_the_perfect_film_of_the_13_within_4_Å_eV": -0.03, "greatest_eV": {"here": 0.97, "at_the_same_sites_in_the_perfect_film": 0.89}, "number_over_+0.8_eV": {"here": 3, "at_the_same_sites_in_the_perfect_film": 3}}, "rough_addition_to_the_shifts_beside_the_defect_if_it_were_alone,_with_no_background_or_free_carriers,_as_a_point_charge_in_the_film's_calculated_static_permittivity_eV": -0.17, "mean_seconds_for_one_hole_on_16_vCPUs,_with_the_last_two_starting_from_r²SCAN's_orbitals": {"the start in PBEsol": 336, "r²SCAN": 524, "LAK": 693, "HSE06": 3164}, "run_times": ["r²SCAN ground state, with core levels and field gradients, in VASP, 2 runs (180 to 181 atoms): 745 to 771 s each on 16 vCPUs (AMD EPYC).", "single points with a core hole in r²SCAN, then LAK, then HSE06, in VASP, 2 runs (181 atoms): 4,644 to 4,796 s each on 16 vCPUs (AMD EPYC).", "LAK ground state, with core levels and field gradients, in VASP (181 atoms): 1,232 s on 16 vCPUs (Intel Xeon).", "HSE06 ground state, with core levels and field gradients, in VASP (181 atoms): 3,047 s on 16 vCPUs (Intel Xeon)."]}